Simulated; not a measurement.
{"formula": "Co3Ni2", "space_group": "R-3m", "property": "Bader charges", "method": {"name": "r²SCAN, with Bader's analysis of the density", "program": "our DFT code", "known_error": "In our tests on over 100 crystals, our DFT code's and VASP's mean charges of an element differed by 0.01 e in the median, and by about 0.3 e at most, in perchlorates, where our DFT code's match a calculation with all the electrons."}, "notes": ["Sites are numbered by element in the order of the structure's list, and are given only where an element's atoms differ by 0.05 e or more.", "A Bader charge is not an oxidation state: in a salt it's usually smaller, and in an alloy it also counts how the atoms share the space.", "Our own script averages the atoms' charges, and gives any maximum of the density on a bond between two like atoms of a non-metal or metalloid to those atoms.", "Electrons between the atoms, as in an electride, count as an atom's unless the density has a maximum there.", "The remaining notes are on the crystal's structure and ground state.", "r²SCAN puts the magnetic metals Cr, Fe and Co too low in energy beside many of their compounds, so one that has been made can seem unstable, most of all where that element is among its competing phases.", "r²SCAN can give a metal moments that are too large, or that the real one lacks, and can choose the wrong order."], "structure": {"cell": {"a": 2.459, "c": 30.414}, "sites": [["Co", "3a", 0, 0, 0], ["Co", "6c", 0, 0, 0.1994], ["Ni", "6c", 0, 0, 0.4]], "relaxed_in": "r²SCAN", "starting_structure": "a calculated one from the Alexandria database"}, "values": {"mean_charges_e": {"Co": 0.06, "Ni": -0.09}, "charges_of_unlike_sites_e": {"Co1": 0.1, "Co2": 0.04}, "mean_basin_volumes_Å3": {"Co": 10.5, "Ni": 10.8}}, "ground_state": {"method": "r²SCAN", "program": "our DFT code", "energy_above_hull_meV_per_atom": 37, "magnetic_order": "ferromagnetic"}, "notes_on_the_results": {"notes": ["The remaining notes are on the crystal's structure and ground state.", "Another structure of this formula, one built by analogy with a form of Fe₃Ni₂, in space group P4/mmm, lies 17 meV per atom below the crystal."]}, "run_times": {"this_property": ["Our DFT code, r²SCAN single point with Bader charges (5 atoms, 1,600 k-points, spin-polarised): 54 s on 4 vCPUs (AMD EPYC)."]}}